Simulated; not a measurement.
{"formula": "Ni3ZnB2", "space_group": "C2/m", "property": "surface energy and work function", "of": {"face": "(1 0 0)", "termination": "Ni, with B at 1.16 Å beneath it as cut"}, "method": {"name": "r²SCAN on a slab", "program": "dft", "known_error": "In our r²SCAN tests, work functions were 0.2 eV too low on average and up to 0.7 (37 faces of 16 crystals), and five elements' mean surface energies within 21% of measurement; compounds' are untested."}, "notes": ["The slab has no spin, so any moment that Ni would take up at the face is left out.", "The surface stress is rough: in our test on one face of a metal, it went from 0.8 to 1.9 N/m with the mesh and the thickness.", "The cut isn't flat, but goes round some atoms.", "The cut breaks 41.9 Ni–Ni (2.52 to 2.61 Å), 16.8 Ni–B (2.03 to 2.22 Å), 8.4 Ni–Zn (2.54 Å) and 8.4 Zn–Zn (2.64 Å) bonds per nm², for the two new faces together.", "The slab is bare and stoichiometric. A learned potential (PET-OMat) chose its cut and starting positions, from which r²SCAN relaxed it. A reconstruction may have been missed, and no other thickness was tried."], "caution": "The crystal's structure or ground state is in some doubt; see the notes after the results.", "values": {"surface_energy_J_per_m2": 2.3, "work_function_eV": 4.56, "tensile_surface_stress_averaged_over_directions_N_per_m": 2.6, "outer_atoms_move_out_from_slab_middle_A": {"Ni": -0.15}}, "structure": {"cell": {"a": 9.426, "b": 2.854, "c": 8.358, "beta": 101.36}, "sites": [["Ni", "4i", 0.0054, 0, 0.2105], ["Ni", "4i", 0.1383, 0, 0.502], ["Ni", "4i", 0.282, 0, 0.2482], ["Zn", "4i", 0.3617, 0, 0.9753], ["B", "4i", 0.3434, 0, 0.6852], ["B", "4i", 0.4847, 0, 0.3872]], "relaxed_in": "r²SCAN", "starting_structure": "a measured one from the Crystallography Open Database", "slab": {"atoms": 36, "thickness_A": 13.9, "surface_cell": {"a": 2.85, "b": 8.36, "gamma": 90.0}}}, "ground_state": {"method": "r²SCAN", "program": "dft", "energy_above_hull_meV_per_atom": 0, "magnetic_order": "none"}, "notes_on_the_results": {"notes": ["The remaining notes are on the crystal's structure and ground state.", "Learned potentials relaxed some other structures of this formula and put them higher, and DFT didn't calculate them, so one may still be lower."]}, "run_times": {"this_property": ["The learned potential PET-OMat, first guess at the structure, which DFT may not use (12 atoms): 11 s on 4 vCPUs (Intel Xeon).", "The learned potential PET-OMat, screening and relaxations of candidate slabs, 3 runs (at most 112 atoms): from 74 s (1 face) to 6.2 min (15 faces) on 16 vCPUs (AMD EPYC), summing to 9.6 min.", "r²SCAN relaxation in a fixed cell (24 atoms, 104 k-points, cell with vacuum, 5 steps): 85 s on 4 vCPUs (Intel Xeon 6975P-C).", "r²SCAN relaxation in a fixed cell, 2 runs (36 atoms, 65 k-points, cell with vacuum, 5 steps): 46 to 52 s each on 16 vCPUs.", "r²SCAN single point, 2 runs: 1.8 min (12 atoms, 1,672 k-points) and 3.1 min (24 atoms, 209 k-points, cell with vacuum) on 4 vCPUs (Intel Xeon).", "r²SCAN single point, 4 runs: from 21 s (12 atoms, 1,995 k-points) to 60 s (36 atoms, 133 k-points, cell with vacuum) on 16 vCPUs, summing to 2.8 min.", "Together these used 4.2 vCPU-hours.", "These runs were for 3 cuts of its faces together."]}}